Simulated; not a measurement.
{"formula": "AlN", "space_group": "P6_3mc", "property": "lattice thermal conductivity", "of": {"temperature_K": 600}, "method": {"name": "the phonons' Boltzmann equation with three-phonon, four-phonon and isotope scattering, and wave-like tunnelling between branches, on forces from r²SCAN", "program": "The DFT code, phono3py 4.13 and FourPhonon 1.3, with our own scripts for the force constants", "known_error": "In our test of r²SCAN near 300 K on 44 crystals that are bonded in three dimensions, it lay typically 13% above single crystals' measured values and 50% above polycrystals', and one in ten was off by a factor of 2."}, "notes": ["The conductivity is a mean over directions, for the perfect lattice as it is at 0 K, whether or not that survives to this temperature.", "The force constants were fitted to the forces in 108 randomly displaced supercells, with Born charges found by perturbation theory with r²SCAN.", "The strongest bonds set the cubic forces' share, which says little of a loosely held atom.", "The carriers' medians are weighted by the heat that each mode carries, and that of the free path needn't be the product of the other two. These medians follow whichever modes still carry the heat, so more scattering can raise them.", "Branches are counted from the lowest at each wavevector.", "The phonons' mesh has 1,445 wavevectors, and a listed mode's share of the heat is that of all its equivalent wavevectors together. The modes nearest Γ also stand for the longer waves that the mesh misses, so their shares, and those of the lowest frequencies, depend on the mesh.", "Tunnelling between branches is in the conductivity, and is left out of the shares of the heat and of the medians.", "The grains' walls are taken to scatter every phonon. The values by axis within one grain have the bulk crystal's tunnelling.", "An element's sites are numbered in the order in which the structure lists them.", "Wavevectors q are in the reciprocal axes of the conventional cell.", "The remaining notes are on the crystal's structure and ground state.", "A crystal with this formula and space group has been made, but this one began from another, predicted structure, and needn't have the same arrangement of atoms.", "The gap in r²SCAN is typically 20 to 30% too narrow, by our tests."], "structure": {"cell": {"a": 3.097, "c": 10.034}, "sites": [["Al", "2a", 0, 0, 0], ["Al", "2b", "1/3", "2/3", 0.2489], ["N", "2a", 0, 0, 0.3105], ["N", "2b", "1/3", "2/3", 0.0605]], "relaxed_in": "r²SCAN", "starting_structure": "a calculated one from the Open Quantum Materials Database"}, "values": {"conductivity_W_per_m_K": 95, "conductivity_by_axis_W_per_m_K": {"a": 100, "b": 100, "c": 79}, "isotopically_pure_conductivity_W_per_m_K": 95, "conductivity_in_100_nm_grains_W_per_m_K": 54, "conductivity_by_axis_within_one_100_nm_grain_W_per_m_K": {"a": 58, "b": 58, "c": 44}, "frequency_below_which_heat_is_carried_in_100_nm_grains_cm-1": {"50%": 275, "90%": 487}, "percent_of_heat_by_the_lowest_three_branches_in_100_nm_grains": 38, "lattice_thermal_diffusivity_mm2_per_s": 28, "isochoric_heat_capacity_MJ_per_m3_K": 3.43, "heat_carriers": {"median_free_path_nm": 55, "median_speed_km_per_s": 5.9, "median_lifetime_ps": 9.3, "percent_of_heat_capacity_that_carries_half_the_heat": 4.5}, "frequency_below_which_heat_is_carried_cm-1": {"50%": 216, "90%": 435}, "percent_of_heat_by_frequency_cm-1": {"0 to 100": 19, "100 to 200": 26, "200 to 300": 27, "300 to 400": 15, "400 to 500": 8, "500 to 600": 3, "over 600": 2}, "percent_of_heat_by_branch": {"1": 18, "2": 17, "3": 19, "4": 8, "5": 8, "6": 4, "7 to 24": 26}, "modes_that_carry_the_most_heat": [{"branch": 3, "at": "q = (1/17, 0, 1/5)", "equivalent_wavevectors": 12, "frequency_cm-1": 105, "speed_km_per_s": 10, "lifetime_ps": 52, "percent_of_heat": 3.9}, {"branch": 3, "at": "q = (1/17, 0, 0)", "equivalent_wavevectors": 6, "frequency_cm-1": 82, "speed_km_per_s": 11, "lifetime_ps": 74, "percent_of_heat": 3.6}, {"branch": 1, "at": "q = (1/17, 0, 1/5)", "equivalent_wavevectors": 12, "frequency_cm-1": 61, "speed_km_per_s": 6.2, "lifetime_ps": 73, "percent_of_heat": 1.9}, {"branch": 1, "at": "q = (1/17, 0, 0)", "equivalent_wavevectors": 6, "frequency_cm-1": 45, "speed_km_per_s": 6.1, "lifetime_ps": 120, "percent_of_heat": 1.8}, {"branch": 2, "at": "q = (1/17, 0, 1/5)", "equivalent_wavevectors": 12, "frequency_cm-1": 70, "speed_km_per_s": 7.2, "lifetime_ps": 51, "percent_of_heat": 1.8}, {"branch": 2, "at": "q = (1/17, 0, 0)", "equivalent_wavevectors": 6, "frequency_cm-1": 46, "speed_km_per_s": 6.2, "lifetime_ps": 110, "percent_of_heat": 1.7}, {"branch": 1, "at": "q = (1/17, 1/17, 1/5)", "equivalent_wavevectors": 12, "frequency_cm-1": 91, "speed_km_per_s": 6.5, "lifetime_ps": 46, "percent_of_heat": 1.1}, {"branch": 2, "at": "q = (1/17, 1/17, 1/5)", "equivalent_wavevectors": 12, "frequency_cm-1": 92, "speed_km_per_s": 6.3, "lifetime_ps": 45, "percent_of_heat": 1.0}], "heat_capacity_weighted_anharmonic_linewidth_percent_of_frequency": 0.49, "cubic_forces_at_classical_thermal_displacements_percent_of_harmonic": 17, "four_phonon_percent_of_heat_carrying_phonons_scattering": 5, "tunnelling_percent_of_conductivity": 1}, "ground_state": {"method": "r²SCAN", "program": "dft", "energy_above_hull_meV_per_atom": 13, "magnetic_order": "none"}, "notes_on_the_results": {"notes": ["The conductivity would be 6% higher without four-phonon scattering, and 7% lower in the relaxation-time approximation.", "Our own correction for the longest sound waves, which phono3py's mesh samples poorly, gives 7% of the conductivity.", "By the fitted force constants, the lowest optical mode at Γ is 172 cm⁻¹, moving the atoms mostly perpendicular to c, with 69% of its kinetic energy on Al (63% on Al2) and 31% on N (27% on N1); and the lowest mode of the waves that double the cell, at A, is 97 cm⁻¹, moving the atoms mostly perpendicular to c, with 67% of its kinetic energy on Al (34% on Al2 and 32% on Al1) and 33% on N (17% on N1 and 16% on N2).", "A separate calculation of its harmonic spectrum, by frozen waves, found no imaginary mode at its own wavevectors.", "The remaining notes are on the crystal's structure and ground state.", "The crystal lies 13 meV per atom above another structure of this formula, a measured one (COD 9008860) in space group P6_3mc too but with its atoms arranged differently."]}, "run_times": {"this_property": ["Drawing of randomly displaced supercells: 1 s on 4 vCPUs (AMD EPYC).", "r²SCAN single point, 110 runs: from 6 s (32 atoms, 12 k-points) to 13 s (40 atoms, 12 k-points) on 4 vCPUs (AMD EPYC), summing to 17 min.", "r²SCAN single point, 2 runs (40 atoms, 24 k-points): 6 to 8 s each on 16 vCPUs (AMD EPYC).", "r²SCAN DFPT permittivity and Born charges with their ground state (8 atoms, 192 k-points, further k-points of its own for the field's response): 13 s on 4 vCPUs (AMD EPYC).", "phono3py and FourPhonon, phonon Boltzmann transport with three-phonon scattering and randomly sampled four-phonon processes, after a fit of force constants to given forces (8 atoms, 1,445 three-phonon q-points): 2.6 min on 16 vCPUs (Intel Xeon).", "Together these used 1.9 vCPU-hours."]}}